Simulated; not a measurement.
{"formula": "Ca3Ga5", "space_group": "Cmcm", "property": "Raman spectrum", "method": {"name": "harmonic modes at Γ, from force constants by perturbation theory in r²SCAN", "program": "The DFT code, with our own scripts for the modes and their symmetries", "known_error": "In our tests on 8 metals, half of 23 measured Raman lines were met within 2.1%, but three were 13 to 15% off."}, "notes": ["The lines' areas aren't calculated.", "The k-points can move a metal's low modes far: in our tests a denser mesh raised one by half in one metal, and made a large imaginary one real in another."], "caution": "Some of these results are doubtful; see the notes after them.", "structure": {"cell": {"a": 4.424, "b": 10.715, "c": 14.946}, "sites": [["Ca", "4c", 0, 0.1294, 0.25], ["Ca", "8f", 0, 0.4107, 0.1094], ["Ga", "4c", 0, 0.8353, 0.25], ["Ga", "8f", 0, 0.116, 0.0335], ["Ga", "8f", 0, 0.2922, 0.5996]], "relaxed_in": "r²SCAN", "starting_structure": "a calculated one from the Materials Project"}, "values": {"lines_allowed_by_symmetry": 24, "strongest_line_cm-1": null, "strongest_line_percent_of_area": null, "strongest_line_efficiency_1e-9_per_cm_per_sr": null, "total_efficiency_1e-9_per_cm_per_sr": null, "lines": [{"frequency_cm-1": 68, "symmetry": "Ag", "kinetic_energy_and_motion": "Ga 63%, Ca 37%"}, {"frequency_cm-1": 81, "symmetry": "B1g", "kinetic_energy_and_motion": "Ga 73%, Ca 27%"}, {"frequency_cm-1": 90, "symmetry": "B3g", "kinetic_energy_and_motion": "Ga 96%"}, {"frequency_cm-1": 100, "symmetry": "B3g", "kinetic_energy_and_motion": "Ga 63%, Ca 37%"}, {"frequency_cm-1": 102, "symmetry": "B2g", "kinetic_energy_and_motion": "Ga 100%"}, {"frequency_cm-1": 105, "symmetry": "Ag", "kinetic_energy_and_motion": "Ga 100%"}, {"frequency_cm-1": 106, "symmetry": "B1g", "kinetic_energy_and_motion": "Ga 93%"}, {"frequency_cm-1": 116, "symmetry": "B3g", "kinetic_energy_and_motion": "Ga 87%"}, {"frequency_cm-1": 120, "symmetry": "Ag", "kinetic_energy_and_motion": "Ga 69%, Ca 31%"}, {"frequency_cm-1": 136, "symmetry": "B3g", "kinetic_energy_and_motion": "Ga 66%, Ca 34%"}, {"frequency_cm-1": 137, "symmetry": "Ag", "kinetic_energy_and_motion": "Ga 80%, Ca 20%"}, {"frequency_cm-1": 155, "symmetry": "B2g", "kinetic_energy_and_motion": "Ca 79%, Ga 21%"}, {"frequency_cm-1": 156, "symmetry": "B3g", "kinetic_energy_and_motion": "Ca 78%, Ga 22%"}, {"frequency_cm-1": 158, "symmetry": "B1g", "kinetic_energy_and_motion": "Ca 59%, Ga 41%"}, {"frequency_cm-1": 164, "symmetry": "B1g", "kinetic_energy_and_motion": "Ca 85%"}, {"frequency_cm-1": 171, "symmetry": "Ag", "kinetic_energy_and_motion": "Ca 58%, Ga 42%"}, {"frequency_cm-1": 181, "symmetry": "Ag", "kinetic_energy_and_motion": "Ga 73%, Ca 27%"}, {"frequency_cm-1": 187, "symmetry": "B3g", "kinetic_energy_and_motion": "Ga 75%, Ca 25%"}, {"frequency_cm-1": 192, "symmetry": "Ag", "kinetic_energy_and_motion": "Ca 55%, Ga 45%"}, {"frequency_cm-1": 195, "symmetry": "B3g", "kinetic_energy_and_motion": "Ca 55%, Ga 45%"}, {"frequency_cm-1": 205, "symmetry": "Ag", "kinetic_energy_and_motion": "Ca 70%, Ga 30%"}, {"frequency_cm-1": 207, "symmetry": "B3g", "kinetic_energy_and_motion": "Ca 54%, Ga 46%"}, {"frequency_cm-1": 213, "symmetry": "B2g", "kinetic_energy_and_motion": "Ga 79%, Ca 21%"}, {"frequency_cm-1": 215, "symmetry": "B1g", "kinetic_energy_and_motion": "Ga 79%, Ca 21%"}], "optical_modes_by_where_symmetry_allows_them": {"Raman": "8Ag + 5B1g + 3B2g + 8B3g", "infrared": "7B1u + 7B2u + 4B3u", "neither Raman nor infrared": "3Au"}}, "ground_state": {"method": "r²SCAN", "program": "dft", "energy_above_hull_meV_per_atom": 0, "magnetic_order": "none"}, "notes_on_the_results": {"notes": ["In r²SCAN the crystal has no gap, so any laser would be in resonance.", "A separate calculation of its harmonic spectrum, by frozen waves, found no imaginary mode at its own wavevectors."]}, "run_times": {"this_property": ["r²SCAN DFPT Γ-point phonons with their ground state (16 atoms, 288 k-points): 73 min on 16 vCPUs (Intel Xeon)."]}}